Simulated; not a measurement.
{"formula": "SrScNpO6", "space_group": "P-31c", "property": "effective masses", "method": {"name": "r²SCAN without spin–orbit coupling or phonons, as the bare bands' conductivity masses, averaged over each edge's carriers at 300 K", "program": "The DFT code and BoltzTraP2 26.3.1"}, "notes": ["A carrier's mass is the harmonic mean over directions.", "The distance to the next band is the least at one k-point, among the states within 0.1 eV of the edge.", "A density-of-states mass gives the effective density of states at 300 K, and can lie under the conductivity mass where a band isn't parabolic.", "Values are capped at 50 mₑ. A heavier mass is only rough, and the interpolation's noise can make it far too light.", "In reality an actinide's 5f bands are much changed by spin–orbit coupling and by correlation, which are left out, so the figures for any edge that is made of them are only a rough guide.", "The remaining notes are on the crystal's structure and ground state.", "Where empty 5f levels set the gap, that in r²SCAN can be far narrower than a hybrid functional's, and we haven't tested it against measurement.", "With spin–orbit coupling a gap in r²SCAN is usually too narrow, so it needn't be nearer the real one than the gap without."], "caution": "Some of these results are doubtful; see the notes after them.", "values": {"electron_mass_mₑ": "over 50", "electron_masses_by_direction_mₑ": {"in the ab plane": "over 50", "along c": "over 50"}, "electron_density_of_states_mass_mₑ": 25, "effective_density_of_conduction_states_at_300_K_per_cm3": 3.2e+21, "conduction_bottom_at": "Γ", "distance_to_the_next_conduction_band_eV": 0.0, "hole_mass_mₑ": 4.1, "hole_masses_by_direction_mₑ": {"in the ab plane": 4.1, "along c": 4.0}, "hole_density_of_states_mass_mₑ": 5.1, "effective_density_of_valence_states_at_300_K_per_cm3": 2.9e+20, "valence_top_at": "Γ", "distance_to_the_next_valence_band_eV": 0.0}, "structure": {"cell": {"a": 5.551, "c": 10.326}, "sites": [["Sr", "2b", 0, 0, 0], ["Sc", "2c", "1/3", "2/3", 0.25], ["Np", "2d", "2/3", "1/3", 0.25], ["O", "12i", 0.0127, 0.3777, 0.6458]], "relaxed_in": "r²SCAN", "starting_structure": "a calculated one from the Alexandria database"}, "ground_state": {"method": "r²SCAN", "program": "dft", "energy_above_hull_meV_per_atom": 73, "magnetic_order": "none"}, "notes_on_the_results": {"notes": ["Electrons, whose edge lies at Γ: 100 mₑ in the ab plane and 130 along c, with a harmonic mean of 110. Their density-of-states mass, with all bands and valleys, is 25.3 mₑ. At the edge's own wavevector, the next band lies 0.04 eV higher. Among the states within 0.1 eV of the edge, that vertical distance falls to zero.", "The gap of these bands, 1.47 eV, is well under HSE06's with spin–orbit coupling, 2.81, so their edges may be other states than the real ones, or have other shapes."], "on_the_method": {"known_error": "We have no test on bands as narrow as its electrons' and holes', whose masses depend strongly on the functional, and whose real carriers often hop as small polarons."}}, "run_times": {"this_property": ["r²SCAN single point with band energies (18 atoms, 48 k-points, bands at 35 k-points): 18 s on 4 vCPUs (AMD EPYC).", "r²SCAN single point with band energies, 4 runs (18 atoms, 48 k-points): from 9 s (bands at 46 k-points) to 25 s (bands at 320 k-points) on 16 vCPUs (AMD EPYC), summing to 76 s.", "BoltzTraP2, band interpolation and Boltzmann transport (18 atoms, 7 bands, 259 irreducible k-points): 5 s on 4 vCPUs (Intel Xeon).", "Together these used 22 vCPU-minutes."]}}